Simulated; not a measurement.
{"formula": "C5H9N2O8Tm", "space_group": "C222_1", "property": "lattice thermal conductivity", "of": {"temperature_K": 300}, "method": {"name": "the phonons' Boltzmann equation with three-phonon, four-phonon and isotope scattering, and wave-like tunnelling between branches, on forces from r²SCAN+rVV10", "program": "Our DFT code, phono3py 4.13 and FourPhonon 1.3, with our own scripts for the force constants", "known_error": "In our tests near 300 K, some in PBEsol, crystals that were too anharmonic for this method or had imaginary modes came out at 0.3 to 4 times the measured value."}, "notes": ["An element's sites are numbered in the order in which the structure lists them.", "Wavevectors q are in the reciprocal axes of the conventional cell. After ≡ comes the shortest equivalent one.", "Our tests of these vibrations against measurement had no crystal with a partly filled 4f shell in the core.", "The remaining notes are on the crystal's structure and ground state.", "Tm is calculated as trivalent, with its 4f electrons held in the core, so their moment and levels are left out. Its PAW file is pslibrary's, regenerated with an added f projector that was set by agreement with VASP.", "Tm's empty 4f level may really lie below the conduction band, and narrow the gap.", "The gap in r²SCAN+rVV10 is usually too narrow, unless a real 4f level lies inside it."], "caution": "Some of these results are doubtful; see the notes after them.", "values": {"conductivity_W_per_m_K": null}, "structure": {"cell": {"a": 6.564, "b": 18.171, "c": 8.292}, "sites": [["N", "8c", 0.1417, 0.0603, 0.3337], ["H", "4a", 0.2525, 0, 0], ["H", "4b", 0, 0.1536, 0.25], ["H", "4b", 0, 0.8111, 0.25], ["H", "8c", 0.1605, 0.0046, 0.3275], ["H", "8c", 0.207, 0.2088, 0.0573], ["H", "8c", 0.2395, 0.0915, 0.4005], ["Tm", "4b", 0, 0.3568, 0.25], ["C", "4a", 0.4206, 0, 0], ["C", "4b", 0, 0.0937, 0.25], ["C", "4b", 0, 0.8717, 0.25], ["C", "8c", 0.2335, 0.2555, 0.9746], ["O", "8c", 0.0121, 0.4491, 0.0715], ["O", "8c", 0.1669, 0.0961, 0.7725], ["O", "8c", 0.173, 0.3178, 0.0186], ["O", "8c", 0.1771, 0.257, 0.3436]], "relaxed_in": "r²SCAN+rVV10", "starting_structure": "a measured one from the Crystallography Open Database"}, "ground_state": {"method": "r²SCAN+rVV10", "program": "our DFT code", "energy_above_hull_meV_per_atom": 122, "magnetic_order_without_4f_moments": "none"}, "notes_on_the_results": {"notes": ["The conductivity isn't settled, since at 300 K the calculated widths of its phonons are on average 78.9% of their frequencies, counting none as over 100%, and we trust this perturbation theory only up to 8%. Without four-phonon scattering, whose calculated rates are unsure once they are so high, the mean width would be 10.5%. The fitted force constants give no imaginary phonon.", "The solution itself came to 2.37 W/(m K), as a mean over directions. That and the figures below may be far off, and count as no values. In our tests, crystals that were too anharmonic mostly came out at 0.4 to 0.9 times their measured conductivities, but CuI at 4 times. The force constants were fitted to the forces in 70 randomly displaced supercells, with Born charges found by perturbation theory in our DFT code with r²SCAN.", "By direction, the solution came to 1.92 W/(m K) along a, 3.76 along b and 1.42 along c.", "The heat capacity is 2.00 MJ/(m³ K). In displacements as large as classical thermal motion's, the cubic forces are 14% of the harmonic ones. The strongest bonds set that figure, which says little of a loosely held atom. Over all the modes, most of which carry little heat, the phonons' widths are on average 78.9% of their frequencies, and would be 10.5% without four-phonon scattering. Four-phonon collisions make 80% of the scattering of those that carry the heat.", "Half of the heat is carried by phonons below 44 cm⁻¹, and nine tenths below 343, in a spectrum that reaches 3479 and whose widest gap runs from 1751 to 2957. Half is carried by free paths of over 0.19 nm, in modes that hold 1.3% of the heat capacity. Half is carried by phonons that are faster than 1.7 km/s, and half by those that live longer than 0.13 ps. These medians follow whichever modes still carry the heat, so more scattering can raise them. Those figures are of the mean over directions. In the worst one, half of the heat is carried by modes that hold 0.95% of the heat capacity, and the carriers' velocities have a median component that way of 1.0 km/s, and their lifetimes a median of 0.10 ps. In the best, those are 0.12%, 2.5 km/s and 0.19 ps.", "By frequency, in steps of 100 cm⁻¹ from zero, the shares of the heat are 62, 3, 11, 17, 0, 2, 0 and 2%, with 3% above 800. By branch, counted from the lowest at each wavevector, the first 6 carry 23, 21, 12, 2, 0 and 2%, and the other 144 together 40%.", "These are the 8 modes with the largest shares of the heat on this mesh of 90 wavevectors, each with its number of equivalent wavevectors, its frequency, speed and lifetime, and their joint share: branch 3 at q = (0, 1/3, 0), ×2, 37 cm⁻¹, 5.8 km/s, 0.23 ps, 10.4%; branch 2 at q = (1/5, 1/3, 0), ×4, 33 cm⁻¹, 2.9 km/s, 0.19 ps, 7.3%; branch 1 at q = (1/5, 0, 0), ×2, 20 cm⁻¹, 2.1 km/s, 0.56 ps, 7.2%; branch 2 at q = (1/5, 0, 0), ×2, 27 cm⁻¹, 2.4 km/s, 0.35 ps, 5.8%; branch 1 at q = (1/5, 1/3, 1/3), ×8, 33 cm⁻¹, 2.0 km/s, 0.10 ps, 4.2%; branch 1 at q = (1/5, 0, 1/3), ×4, 37 cm⁻¹, 2.0 km/s, 0.13 ps, 2.7%; branch 66 at q = (1/5, 2/3, 1/3), ×8, 338 cm⁻¹, 1.3 km/s, 0.23 ps, 2.1%; branch 1 at q = (1/5, 1/3, 0), ×4, 30 cm⁻¹, 2.1 km/s, 0.09 ps, 1.9%. The modes nearest Γ also stand for the longer waves that the mesh misses, so their shares, and those of the lowest frequencies, depend on the mesh. The four-phonon rates are sampled at random, so the lifetime and share of a mode that is scattered mostly that way can be far off.", "It would be 7% higher without four-phonon scattering, the same with one isotope of each element, and the same by relaxation times. Tunnelling between modes gives 99% of it, or 2.4 W/(m K), which is left out of the shares of the heat above. In grains of 100 nm, whose walls scatter every phonon, it is 2.37 W/(m K), or 100% as much. That includes 2.4 W/(m K) of tunnelling, which was calculated again with the walls' scattering added to the modes' widths. Of the heat in those grains, tunnelling aside, half is carried below 44 cm⁻¹ and nine tenths below 343, and the lowest three branches carry 56%. With tunnelling, the conductivity within such a grain is 1.92 W/(m K) along a, 3.76 along b and 1.42 along c. Tunnelling isn't calculated again for the mean values without four-phonon scattering and with one isotope of each element, but is held at 2.4 W/(m K).", "By the fitted force constants, the lowest optical mode at Γ is 50 cm⁻¹, with 41% of its kinetic energy on O (13% on O1 and 12% on O4), 32% on Tm, 13% on C and 10% on N; and the lowest mode of the waves that double the cell, at q = (1, 0, 1/2) ≡ (0, 1, 1/2), is 31 cm⁻¹, with 51% of its kinetic energy on Tm and 36% on O (13% on O1 and 11% on O2). Under 40 cm⁻¹ the fit can be off by tens of cm⁻¹, and can hide a weak instability. A mode can be low because its atoms are heavy, so these shares needn't show which atom is held most loosely.", "At 300 K its phonons are strongly damped. Heat then also shifts their frequencies, which is left out, and can change the value by a third or more. The widths and the four-phonon share may be too high, and the conductivity too low, since the crystal has stiff bonds, with phonons up to 3479 cm⁻¹, and where such bonds swing, as in a molecular ion, this method can overstate four-phonon scattering. The 4f levels of Tm, which scatter phonons and hold heat in a real crystal, are left out. Hydrogen's zero-point motion is large, and its effect on the force constants is left out. In our test, r²SCAN gave LiH 1.5 times its measured conductivity, and NaH 3 times a pressed pellet's.", "A separate calculation of its harmonic spectrum, by frozen waves, found no imaginary mode at its own wavevectors."]}, "run_times": {"this_property": ["Drawing of randomly displaced supercells: 7 s on 4 vCPUs (AMD EPYC).", "Our DFT code, r²SCAN+rVV10 single point, 74 runs: from 10 s (150 atoms, 4 k-points) to 71 s (250 atoms, 4 k-points) on 16 vCPUs, summing to 39 min.", "Our DFT code, r²SCAN DFPT permittivity and Born charges with their ground state (50 atoms, 24 k-points): 3.3 min on 16 vCPUs (Intel Xeon).", "phono3py and FourPhonon, phonon Boltzmann transport with three-phonon scattering and randomly sampled four-phonon processes, after a fit of force constants to given forces (50 atoms, 90 three-phonon q-points): 25 min on 16 vCPUs (AMD EPYC).", "Together these used 18 vCPU-hours."]}}